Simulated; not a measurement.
{"formula": "FeCo3", "space_group": "I4/mmm", "property": "plasma frequency and Fermi velocity", "method": {"name": "r²SCAN", "program": "The DFT code and BoltzTraP2 26.3.1", "known_error": "In our tests on 28 metals, its plasma frequencies missed the measured ones by 13% in the median and were mostly too high, most of all in the magnets Fe and FeSn, at 1.7 and 2.6 times the measured."}, "notes": ["BoltzTraP2 interpolated the bands from 1470 irreducible k-points. The sums over the Fermi surface are at 300 K, without spin–orbit coupling. The plasma frequency is Drude's, unscreened. All electrons are taken to have one mean free path λ, which isn't calculated. Correlations that make electrons heavier are left out.", "These are the figures of the magnetic order that is given, and can change much with that order.", "The remaining notes are on the crystal's structure and ground state.", "r²SCAN puts the magnetic metals Cr, Fe and Co too low in energy beside many of their compounds, so one that has been made can seem unstable, most of all where that element is among its competing phases.", "r²SCAN can give a metal moments that are too large, or that the real one lacks, and can choose the wrong order."], "structure": {"cell": {"a": 3.529, "c": 14.196}, "sites": [["Fe", "4e", 0, 0, 0.1234], ["Co", "4c", 0, 0.5, 0], ["Co", "4d", 0, 0.5, 0.25], ["Co", "4e", 0, 0, 0.3734]], "relaxed_in": "r²SCAN", "starting_structure": "a calculated one from the Alexandria database"}, "values": {"plasma_frequency_eV": 6.81, "rms_fermi_velocity_1e5_m_per_s": 5.78, "resistivity_times_mean_free_path_1e-16_ohm_m2": 7.74, "lowest_plasma_frequency_eV": 6.65, "highest_plasma_frequency_eV": 6.89, "resistivity_times_mean_free_path_along_best_axis_1e-16_ohm_m2": 7.32, "resistivity_times_mean_free_path_along_worst_axis_1e-16_ohm_m2": 8.75, "spin_polarisation_of_current_percent": 52}, "ground_state": {"method": "r²SCAN", "program": "dft", "energy_above_hull_meV_per_atom": 101, "magnetic_order": "ferromagnetic"}, "notes_on_the_results": {"notes": ["The plasma frequency is 6.89 eV in the ab plane and 6.65 along c, with a root mean square of 6.81.", "The resistivity times λ is 7.32 × 10⁻¹⁶ Ω m² in the ab plane and 8.75 along c, with a harmonic mean of 7.74.", "The mean plasma frequency is 5.93 eV for the majority spin and 3.35 eV for the minority spin, which add in squares. In these sums the two spins have 0.13 and 0.46 states per eV and atom, with root-mean-square velocities of 10.7 and 3.22 × 10⁵ m/s. With one relaxation time, the current's spin polarisation is 52%, in favour of the majority spin."]}, "run_times": {"this_property": ["r²SCAN single point with band energies, 11 runs (8 atoms, 1,125 k-points, spin-polarised): from 11 s (bands at 87 k-points) to 28 s (bands at 263 k-points) on 16 vCPUs (AMD EPYC), summing to 3.6 min.", "BoltzTraP2, band interpolation and Boltzmann transport, 4 runs (8 atoms, 19 bands): from 35 s (87 irreducible k-points) to 55 s (1,470 irreducible k-points) on 4 vCPUs (AMD EPYC), summing to 2.9 min.", "Together these used 69 vCPU-minutes."]}}